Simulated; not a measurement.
{"formula": "Ta3SBr7", "space_group": "Cm", "property": "Raman spectrum", "method": {"name": "harmonic modes at Γ, from force constants by displacements in r²SCAN+rVV10, and Born charges and Raman tensors by perturbation theory in r²SCAN, with Placzek's formula for a powder's areas at 532 nm and 300 K, off resonance", "program": "The DFT code, with our own scripts for the modes, their symmetries and their areas", "known_error": "In our tests on 40 insulators, half of 110 measured Raman lines were met within 1.4%, and nine in ten within 7%; the line of largest area was the one that is measured strongest in 8 of 10 crystals (whose spectra we took from memory), and no efficiency was set against a measured one."}, "notes": ["Strongest means of largest area. Widths aren't calculated, and a narrow line may stand taller.", "Only a few kinds of bond are examined in naming a mode's motion, so it may also stretch others.", "Polar modes are given at their transverse frequencies, with only the Raman area that is scattered within about 15 cm⁻¹ of those. Their longitudinal and oblique waves scatter at other frequencies, and are left out of the lines, the total and the shares.", "Stability away from Γ wasn't calculated.", "The values leave out spin–orbit coupling."], "caution": "Some of these results are doubtful; see the notes after them.", "structure": {"cell": {"a": 12.271, "b": 7.081, "c": 8.775, "beta": 133.88}, "sites": [["Ta", "2a", 0, 0, 0], ["Ta", "4b", 0.2015, 0.2007, 0.0014], ["S", "2a", -0.0016, 0, 0.7253], ["Br", "2a", 0.4367, 0, 0.2709], ["Br", "2a", 0.5209, 0, 0.7766], ["Br", "2a", 0.91, 0, 0.2203], ["Br", "4b", 0.1819, 0.2534, 0.2686], ["Br", "4b", 0.2736, 0.2463, 0.7758]], "relaxed_in": "r²SCAN+rVV10", "starting_structure": "a calculated one from the Materials Project"}, "values": {"lines_allowed_by_symmetry": 30, "strongest_line_cm-1": 249, "strongest_line_percent_of_area": 36, "strongest_line_efficiency_1e-9_per_cm_per_sr": 2400, "total_efficiency_1e-9_per_cm_per_sr": 6700, "lines": [{"frequency_cm-1": 73, "symmetry": "A″", "area_percent_of_strongest": "<1", "kinetic_energy_and_motion": "Br 97%"}, {"frequency_cm-1": 76, "symmetry": "A′", "area_percent_of_strongest": 1, "kinetic_energy_and_motion": "Br 98%"}, {"frequency_cm-1": 80, "symmetry": "A″", "area_percent_of_strongest": "<1", "kinetic_energy_and_motion": "Ta 51%, Br 49%"}, {"frequency_cm-1": 85, "symmetry": "A″", "area_percent_of_strongest": 4, "kinetic_energy_and_motion": "Br 69%, Ta 27%"}, {"frequency_cm-1": 88, "symmetry": "A′", "area_percent_of_strongest": 1, "kinetic_energy_and_motion": "Br 72%, Ta 24%"}, {"frequency_cm-1": 111, "symmetry": "A′", "area_percent_of_strongest": 3, "kinetic_energy_and_motion": "Br 58%, Ta 41%"}, {"frequency_cm-1": 111, "symmetry": "A″", "area_percent_of_strongest": 2, "kinetic_energy_and_motion": "Br 62%, Ta 37%"}, {"frequency_cm-1": 119, "symmetry": "A′", "area_percent_of_strongest": 19, "kinetic_energy_and_motion": "Br 91%"}, {"frequency_cm-1": 136, "symmetry": "A′", "area_percent_of_strongest": 8, "kinetic_energy_and_motion": "Br 93%"}, {"frequency_cm-1": 138, "symmetry": "A″", "area_percent_of_strongest": "<1", "kinetic_energy_and_motion": "Br 92%; stretches Ta–Br"}, {"frequency_cm-1": 139, "symmetry": "A′", "area_percent_of_strongest": 5, "kinetic_energy_and_motion": "Br 54%, Ta 42%"}, {"frequency_cm-1": 140, "symmetry": "A″", "area_percent_of_strongest": 4, "kinetic_energy_and_motion": "Br 54%, Ta 43%"}, {"frequency_cm-1": 141, "symmetry": "A′", "area_percent_of_strongest": 8, "kinetic_energy_and_motion": "Br 78%, Ta 21%"}, {"frequency_cm-1": 146, "symmetry": "A′", "area_percent_of_strongest": 1, "kinetic_energy_and_motion": "Br 79%, Ta 21%"}, {"frequency_cm-1": 146, "symmetry": "A″", "area_percent_of_strongest": 1, "kinetic_energy_and_motion": "Br 69%, Ta 30%"}, {"frequency_cm-1": 156, "symmetry": "A″", "area_percent_of_strongest": 8, "kinetic_energy_and_motion": "Br 92%; stretches Ta–Br"}, {"frequency_cm-1": 156, "symmetry": "A′", "area_percent_of_strongest": 8, "kinetic_energy_and_motion": "Br 92%; stretches Ta–Br"}, {"frequency_cm-1": 175, "symmetry": "A′", "area_percent_of_strongest": 10, "kinetic_energy_and_motion": "Br 77%, Ta 22%; stretches Ta–Br"}, {"frequency_cm-1": 176, "symmetry": "A″", "area_percent_of_strongest": 10, "kinetic_energy_and_motion": "Br 76%, Ta 23%; stretches Ta–Br"}, {"frequency_cm-1": 181, "symmetry": "A′", "area_percent_of_strongest": 4, "kinetic_energy_and_motion": "Br 90%"}, {"frequency_cm-1": 188, "symmetry": "A″", "area_percent_of_strongest": "<1", "kinetic_energy_and_motion": "Br 54%, Ta 46%; stretches Ta–Br"}, {"frequency_cm-1": 194, "symmetry": "A″", "area_percent_of_strongest": 5, "kinetic_energy_and_motion": "Br 70%, Ta 30%; stretches Ta–Br"}, {"frequency_cm-1": 195, "symmetry": "A′", "area_percent_of_strongest": 5, "kinetic_energy_and_motion": "Br 69%, Ta 30%; stretches Ta–Br"}, {"frequency_cm-1": 204, "symmetry": "A′", "area_percent_of_strongest": 18, "kinetic_energy_and_motion": "Ta 85%"}, {"frequency_cm-1": 240, "symmetry": "A′", "area_percent_of_strongest": 9, "kinetic_energy_and_motion": "Br 65%, Ta 33%; stretches Ta–Br"}, {"frequency_cm-1": 241, "symmetry": "A″", "area_percent_of_strongest": 5, "kinetic_energy_and_motion": "Br 66%, Ta 33%; stretches Ta–Br"}, {"frequency_cm-1": 249, "symmetry": "A′", "area_percent_of_strongest": 100, "kinetic_energy_and_motion": "Br 71%, Ta 28%; stretches Ta–Br"}, {"frequency_cm-1": 329, "symmetry": "A′", "area_percent_of_strongest": 6, "kinetic_energy_and_motion": "S 84%; stretches Ta–S"}, {"frequency_cm-1": 331, "symmetry": "A″", "area_percent_of_strongest": 12, "kinetic_energy_and_motion": "S 85%; stretches Ta–S"}, {"frequency_cm-1": 423, "symmetry": "A′", "area_percent_of_strongest": 19, "kinetic_energy_and_motion": "S 89%; stretches Ta–S"}], "optical_modes_by_where_symmetry_allows_them": {"Raman and infrared": "17A′ + 13A″"}, "mean_electronic_permittivity": 5.96}, "ground_state": {"method": "r²SCAN+rVV10", "program": "dft", "energy_above_hull_meV_per_atom": 0, "magnetic_order": "none"}, "notes_on_the_results": {"notes": ["In the vibration at 249 cm⁻¹, with the largest move of an atom taken as 0.1 Å, the first-order changes of length include +0.01 to +0.02 Å for Ta–S (2.39 to 2.40 Å long) and −0.04 to +0.11 Å for Ta–Br (2.54 to 2.81 Å long, and changing most at 2.54).", "For the three strongest lines, the sites with at least 15% of the kinetic energy are: Br4 (54%), Ta2 (17%) and Br1 (16%) in the A′ line at 249 cm⁻¹; Br5 (27%), Br4 (23%) and Br3 (20%) in the A′ line at 119 cm⁻¹; S (89%) in the A′ line at 423 cm⁻¹. An element's sites are numbered in the structure's order.", "With a least direct gap of only 1.01 eV in r²SCAN+rVV10, the Raman strengths are rough, and in our test a gap of 1.2 eV gave ZnO the wrong strongest line. They grow fast as a gap narrows, so any error in the gap shows in them, and a laser of 2.33 eV that is near the real gap, or above it, gives other strengths, by resonance.", "The remaining notes are on the crystal's structure and ground state.", "At its size, the gap in r²SCAN+rVV10 is typically 20 to 40% too narrow, by our tests, and can be under half the real one."]}, "run_times": {"this_property": ["r²SCAN+rVV10 finite-difference Γ-point phonons with their ground state (11 atoms, 100 k-points): 2.9 min on 16 vCPUs (AMD EPYC).", "r²SCAN DFPT permittivity and Born charges with their ground state (11 atoms, 100 k-points, further k-points of its own for the field's response): 23 s on 16 vCPUs (AMD EPYC).", "r²SCAN DFPT Raman tensors and χ⁽²⁾ with their ground state (11 atoms, 48 k-points, 100-point k-mesh for the density and further k-points of its own for the field's response): 1.9 min on 16 vCPUs (AMD EPYC).", "Together these used 84 vCPU-minutes."]}}